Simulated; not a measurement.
{"title": "A matched pair for the selective deposition of Mo: MoCl₅, with SiMe₂(NMe₂)₂ as the inhibitor, on Mo(110) and on SiOCH", "precursor": "MoCl₅ [molybdenum pentachloride]", "inhibitor": "SiMe₂(NMe₂)₂ [bis(dimethylamino)dimethylsilane]", "co-reactant": "H₂ [hydrogen]", "series": ["Selective deposition: each precursor, after SiMe₂(NMe₂)₂ [bis(dimethylamino)dimethylsilane], on two surfaces. The first is bare Mo(110), and the second is methylated amorphous SiO₂ (a model of SiOCH), with 2.8 Si–CH₃ and 1.4 OH per nm²", "Selective deposition: MoCl₅ [molybdenum pentachloride], after each inhibitor, on two surfaces. The first is bare Mo(110), and the second is methylated amorphous SiO₂ (a model of SiOCH), with 2.8 Si–CH₃ and 1.4 OH per nm²", "Selective deposition: MoCl₅ [molybdenum pentachloride], after SiMe₂(NMe₂)₂ [bis(dimethylamino)dimethylsilane], on two surfaces. The first is bare Mo(110), and the second is each member in turn"], "method": "Plane-wave PAW DFT, on periodic slabs. Learned potentials quenched any glass and proposed the poses and paths, and r²SCAN+rVV10 refined the lowest, so it gives the structures, bond lengths and charges. The other functionals' energies are single points on those structures, with hybrids only where the slab has a gap. A lower pose or path may exist, and only a few sorts of first reaction were searched. On a layer those were up to three sorts at what is left of the surface, and one attack on the inhibitor.", "known_errors": "Such calculations failed our test of whether they predict a measured selectivity. A kinetic rule, which we fixed beforehand, turned their energies into a call of growth on one surface, on the other, or with no selectivity. It was right for 22 of 50 published cases (44%), where always saying “no selectivity” is right for 25. Of the 25 selective cases it got 6 and had 3 backwards, and it called 9 of the other 25 selective. Where all the functionals agreed it was right for 19 of 38. On 24 further cases it got 11, as does that same guess. This tests the slabs, the energies and that rule together, and says nothing of any one energy's accuracy. The simpler comparisons of rates that are given here weren't tested themselves, and neither they nor the methods' agreement should be read as a forecast of whether or where a film grows. Each surface is one small, ideal patch, which is taken to stay as it is. A rate is that of the most reactive site that was found, however scarce, so a face with few such sites can seem as reactive as one with many. Steps, grain boundaries, dirt, later reactions, the precursor's decomposition in the gas and the growth of nuclei are left out, so a ratio of first steps' rates isn't a film's selectivity. This method's transition states missed our check against measurements: r²SCAN+rVV10 put 18 of 19, mostly of small molecules on silicon and metals, lower against the gas than experiments do, and was off by 0.38 eV on average (76% of their mean size, or 3.7 decades in a rate at 250 °C), and rev-vdW-DF2 by 0.30 eV (59%). A second check judged r²SCAN+rVV10's mean errors by pass marks that we fixed beforehand. Its measurements are mostly of small molecules, and its desorptions mostly of weakly bound ones, near 200 K. The 55 free-energy barriers to desorption from metals were 22% off, mostly too high, which passes, but is no better than guessing one value for all (rev-vdW-DF2 was 30% off, mostly too low, and misses). Without Au and Ag r²SCAN+rVV10's error is 32%, which would miss. The 31 on bare oxides and graphite were 18% off, which passes (rev-vdW-DF2 was 29% off, and misses). The 20 prefactors of desorption were 1.5 decades off, mostly too high, which only just passes, but is no better than guessing one value for all. The 16 free-energy barriers to a first reaction on metals were 26% off, mostly too low, which misses (rev-vdW-DF2 was 26% off, mostly too low, and misses). The 14 free-energy barriers to a layer's decomposition on metals were 51% off, mostly too high, which misses, and is no better than guessing one value for all (rev-vdW-DF2 was 50% off, and misses). The worst was four times too high, in a perfect layer that left its fragments no free site, and 3 more layers gave no value. The 10 chances that a precursor reacts at a collision were 4.2 decades off, too high in 8, which misses, and is no better than guessing one value for all (rev-vdW-DF2 was 4.0 decades off, too high in 8, and misses). About half of those references are our estimates from the dose that saturates a face, whereas the calculation is for its best site. The 12 chances that H₂ or CH₄ reacts at a collision with a metal were 1.6 decades off, too high in 12, which passes (rev-vdW-DF2 was 1.0 decades off, too high in 10, and passes). The 43 full layers' densities were 27% off, which misses. On metals the outcome was right for 42 of 43 molecules that react on heating, and 18 of 27 that leave whole, which misses. Another 5 of its slowest cases hadn't ended. No rate was checked for a precursor of Mo, Ru or Hf, on a native oxide, or for any precursor on a layer. The SiOCH slab may not be in its lowest form. ", "definitions": "Energies are electronic ones, in eV, with no zero-point term. A binding energy, a top and a reaction energy count from the surface and the molecule apart, and are negative where they lie lower. A reaction's top is its highest saddle, or what stands in for one, and its products may lie higher still. Its barrier is that top above the whole molecule's bound state, as it's given. No barrier was searched between that state and the gas or a path's start, so the desorption barrier is taken as the binding's size. A reaction's values are those of the site where its path was followed, and its product may lie lower at another. A table of the fastest reaction's rates takes each method's own fastest at each temperature. But on a layer each reaction's way in from the gas was followed too, and gives the top where it's the harder step. A layer's loss counts from the intact layer, with any co-reactant apart. It's that of one of the better-held molecules, so a weaker one may go sooner, and the last ones later. A method that has no value for it is given r²SCAN+rVV10's in the fates. Those and the uptakes are a freshly dosed layer's, before any co-reactant. A star marks what is bound to the surface, and ·H a molecule or ligand that has taken up a hydrogen.", "rates": {"about": "Rates are by transition-state theory, from each named method's energies on r²SCAN+rVV10's structures, with a value for each temperature. The spread is the range of the methods' logarithms. rev-vdW-DF2 and optB88-vdW are close kin, so their agreement shows little. Gases are ideal, with their translation, rigid rotation, symmetry number and spin. Calculated vibrations are r²SCAN+rVV10's harmonic ones, of the whole molecule and of the surface's light atoms that it engages. A small imaginary one counts as real, and any under 50 cm⁻¹ is raised to that. Vibrations from the clean face are r²SCAN+rVV10's harmonic ones for the same sort of state without the inhibitor, so they leave out any entropy that crowding takes. Estimated vibrations come from a rule of ours, which turns a gas's rigid motions into soft vibrations and is fitted to calculated ones, so their prefactors are only typical ones. On 919 calculated states, most of them outside that fit, it misses the free energy's thermal part by 12% on average (about 13-fold in a rate at 280 °C), and by far more with bulky ligands, so it's shifted to match a like calculated state where there is one. Every site is taken to cover 0.2 nm², to match the calculated one, to ignore its neighbours and to trap each molecule that strikes it while it's empty. Desorption follows from that by detailed balance. “At once” marks a constant over kT/h, about 10¹³ s⁻¹, where this theory fails and no spread is given. A reaction's rate is how fast an unreacted site is converted for good, if that were its only reaction. A product can fall back until its by-product leaves, or until a further step uses it up, which is assumed to take a second. Only the time that a site spends unreacted is counted, so a rate can exceed that step's. A reaction with no barrier, whose product lies below the bound molecule, is taken straight from the gas, with no wait as that molecule, so its rate is an upper limit. A layer's group that leaves as a molecule counts as lost only once it's in the gas. An H atom that splits off an arriving molecule on a metal is assumed not to return. The rate includes the wait for a molecule, so it can't exceed the collisions, and methods that all reach that limit may still differ on the barrier. Tunnelling, other conformers and a weakly bound molecule's free gliding are left out, so the spread isn't the whole error. These are single steps on an ideal face, and not rates of growth.", "celsius": [250, 400, 550], "pressures_Pa": {"inhibitor": 100, "co-reactant": 100}}, "surfaces": {"Mo(110)": {"is": "bare Mo(110)", "work_function_eV": {"r²SCAN+rVV10": 4.74}}, "SiOCH": {"is": "methylated amorphous SiO₂ (a model of SiOCH), with 2.8 Si–CH₃ and 1.4 OH per nm²", "note": "This is one patch of 1.5 nm² of one glass, whose sites differ from each other and from other patches'. It has strained small rings, and hollows about 5 Å deep. Its methyls are all on top, where a real low-k film also has them inside, and often pores.", "slab's_band_edges_from_the_vacuum_eV": {"r²SCAN+rVV10": {"highest_filled": -7.73, "lowest_empty": -1.43}, "HSE06-D3(BJ)": {"highest_filled": -8.57, "lowest_empty": -1.24}}}}, "precursor_on_the_clean_surfaces": {"Mo(110)": {"cell": "1.12 nm², 64 atoms before the gas, 3×3 k-points and 510 eV", "doubts": ["Some of these results are doubtful; see the notes after them."], "whole_molecule": {"held_by": "4 bonds between its Mo and the face's Mo and 8 bonds between its Cl and the face's Mo", "shortest_distances_Å": {"its Mo to the face's Mo": 2.58, "its Cl to the face's Mo": 2.41}, "its_most_stretched_bond": "Mo–Cl, by 16%", "bader_charge_of_the_bound_molecule_e": -1.8, "binding_energy_eV": {"r²SCAN+rVV10": -6.78, "rev-vdW-DF2": -6.31, "optB88-vdW": -6.23, "spread": "0.55 eV (8%)"}, "vibrations": "calculated", "desorption": {"log10_prefactor_per_second_at_400_C": 17.4, "log10_rate_constant_per_second": {"r²SCAN+rVV10": [-46.6, -32.3, -23.3], "rev-vdW-DF2": [-42.0, -28.8, -20.4], "optB88-vdW": [-41.3, -28.2, -19.9], "spread": [5.3, 4.1, 3.4]}}}, "fastest_reaction_by_r²SCAN+rVV10_at_400_C": {"equation": "MoCl₅ → MoCl₄* + Cl*", "doubts": ["Some of these results are doubtful; see the notes after them."], "sort": "scission of its Mo–Cl bond", "bader_charge_of_the_gas's_atoms_at_its_end_e": -2.19, "reaction_energy_eV": {"r²SCAN+rVV10": -7.56, "rev-vdW-DF2": -6.98, "optB88-vdW": -6.85, "spread": "0.71 eV (9%)"}, "vibrations": "calculated", "notes_on_the_results": {"doubts": ["No barrier was found on the path to its product, so its rate is an upper limit."]}}, "log10_rate_of_the_fastest_reaction_per_site_per_second": {"r²SCAN+rVV10": [4.1, 4.1, 4.0], "rev-vdW-DF2": [4.1, 4.1, 4.0], "optB88-vdW": [4.1, 4.1, 4.0], "spread": [0.0, 0.0, 0.0]}, "notes_on_the_results": {"doubts": ["The search for poses also met a reacted state (MoCl₅ → MoCl₃* + Cl* + Cl*) at about -7.7 eV in r²SCAN+rVV10, below the bound molecule and every product on the surface that is given. No path to it is given, so the molecule may be held more firmly than these values and rates suggest."]}}, "SiOCH": {"cell": "1.45 nm², 109 atoms before the gas, 1×1 k-points and 540 eV", "whole_molecule": {"held_by": "1 bond between its Mo and the face's O and 1 hydrogen bond between its Cl and the face's H", "shortest_distances_Å": {"its Mo to the face's O": 2.27, "its Cl to the face's H": 2.47}, "its_most_stretched_bond": "Mo–Cl, by 5%", "bader_charge_of_the_bound_molecule_e": -0.06, "binding_energy_eV": {"r²SCAN+rVV10": -0.8, "rev-vdW-DF2": -0.65, "optB88-vdW": -0.86, "HSE06-D3(BJ)": -0.87, "spread": "0.22 eV (27%)"}, "vibrations": "calculated", "desorption": {"log10_prefactor_per_second_at_400_C": 17.2, "log10_rate_constant_per_second": {"r²SCAN+rVV10": [10.8, 12.3, 13.1], "rev-vdW-DF2": [12.3, "at once", "at once"], "optB88-vdW": [10.3, 11.8, 12.8], "HSE06-D3(BJ)": [10.1, 11.7, 12.7], "spread": [2.2, null, null]}}}, "fastest_reaction_by_r²SCAN+rVV10_at_400_C": {"equation": "O–H* + MoCl₅ → O–MoCl₄* + HCl", "sort": "exchange of its Cl with the face's O–H", "lengths_at_its_top_Å": {"O–H, parting": 1.3, "H–Cl, forming": 1.47, "Mo–O, forming": 1.99}, "barrier_eV": {"r²SCAN+rVV10": 0.65, "rev-vdW-DF2": 0.59, "optB88-vdW": 0.6, "HSE06-D3(BJ)": 0.65, "spread": "0.06 eV (9%)"}, "top_eV": {"r²SCAN+rVV10": -0.15, "rev-vdW-DF2": -0.06, "optB88-vdW": -0.25, "HSE06-D3(BJ)": -0.22, "spread": "0.19 eV (127%)"}, "reaction_energy_with_the_by_product_in_the_gas_eV": {"r²SCAN+rVV10": -0.33, "rev-vdW-DF2": -0.28, "optB88-vdW": -0.42, "HSE06-D3(BJ)": -0.54, "spread": "0.26 eV (79%)"}, "desorption_barrier_of_the_by_product_eV": {"r²SCAN+rVV10": 0.28, "optB88-vdW": 0.37, "HSE06-D3(BJ)": 0.33}, "vibrations": "calculated", "log10_prefactor_per_second_at_400_C": 12.5}, "log10_rate_of_the_fastest_reaction_per_site_per_second": {"r²SCAN+rVV10": [0.8, 0.4, 0.2], "rev-vdW-DF2": [0.0, -0.3, -0.3], "optB88-vdW": [1.8, 1.2, 0.8], "HSE06-D3(BJ)": [1.5, 1.0, 0.7], "spread": [1.8, 1.5, 1.1]}}}, "inhibitor_on_the_clean_surfaces": {"Mo(110)": {"cell": "1.12 nm², 64 atoms before the gas, 3×3 k-points and 510 eV", "doubts": ["Some of these results are doubtful; see the notes after them."], "whole_molecule": {"held_by": "2 bonds between its N and the face's Mo, 2 bonds between its Si and the face's Mo and 2 bonds between its C and the face's Mo", "shortest_distances_Å": {"its N to the face's Mo": 2.25, "its Si to the face's Mo": 2.76, "its C to the face's Mo": 2.63}, "its_most_stretched_bond": "Si–N, by 16%", "bader_charge_of_the_bound_molecule_e": -0.75, "binding_energy_eV": {"r²SCAN+rVV10": -1.84, "rev-vdW-DF2": -1.55, "optB88-vdW": -1.46, "spread": "0.38 eV (21%)"}, "vibrations": "calculated", "desorption": {"log10_prefactor_per_second_at_400_C": 21.1, "log10_rate_constant_per_second": {"r²SCAN+rVV10": [3.5, 7.4, 9.9], "rev-vdW-DF2": [6.2, 9.6, 11.7], "optB88-vdW": [7.1, 10.3, 12.2], "spread": [3.6, 2.9, 2.3]}}}, "fastest_reaction_by_r²SCAN+rVV10_at_400_C": {"equation": "SiMe₂(NMe₂)₂ → C₆H₁₇N₂Si* + H*, by C–H scission", "doubts": ["Some of these results are doubtful; see the notes after them."], "sort": "scission of one of its C–H bonds", "lengths_at_its_top_Å": {"C–H, parting": 1.44}, "bader_charge_of_the_gas's_atoms_at_its_end_e": -1.15, "barrier_eV": {"r²SCAN+rVV10": 0.31, "optB88-vdW": 0.23}, "top_eV": {"r²SCAN+rVV10": -1.53, "rev-vdW-DF2": -1.28, "optB88-vdW": -1.23, "spread": "0.30 eV (20%)"}, "reaction_energy_eV": {"r²SCAN+rVV10": -2.79, "rev-vdW-DF2": -2.43, "optB88-vdW": -2.37, "spread": "0.42 eV (15%)"}, "vibrations": "calculated and estimated", "log10_prefactor_per_second_at_400_C": 13.3, "notes_on_the_results": {"doubts": ["Its reaction energy is that of a lower form of the product, to which no way was calculated."]}}, "log10_rate_of_the_fastest_reaction_per_site_per_second": {"r²SCAN+rVV10": [5.3, 5.2, 5.2], "rev-vdW-DF2": [5.3, 5.2, 5.0], "optB88-vdW": [5.3, 5.2, 4.8], "spread": [0.0, 0.0, 0.4]}, "other_reactions": [{"equation": "SiMe₂(NMe₂)₂ → SiMe₂(NMe₂)* + NMe₂*", "doubts": ["Some of these results are doubtful; see the notes after them."], "r²SCAN+rVV10": {"top_eV": -1.74, "reaction_energy_eV": -2.49}, "notes_on_the_results": {"doubts": ["At 400 °C its product mostly falls back.", "On its path the molecule comes near its periodic image, so the values include that contact."]}}], "notes_on_the_results": {"doubts": ["The bound molecule comes within 3.0 Å of its periodic image, so its energy includes that contact."]}}, "SiOCH": {"cell": "1.45 nm², 109 atoms before the gas, 1×1 k-points and 540 eV", "whole_molecule": {"held_by": "1 hydrogen bond between its N and the face's H", "shortest_distances_Å": {"its N to the face's H": 1.6}, "bader_charge_of_the_bound_molecule_e": 0.1, "binding_energy_eV": {"r²SCAN+rVV10": -0.92, "rev-vdW-DF2": -0.86, "optB88-vdW": -1.1, "HSE06-D3(BJ)": -0.95, "ωB97M-V": -0.9, "spread": "0.24 eV (26%)"}, "vibrations": "calculated", "desorption": {"log10_prefactor_per_second_at_400_C": 18.0, "log10_rate_constant_per_second": {"r²SCAN+rVV10": [10.4, 13.2], "rev-vdW-DF2": [10.8, 12.5, "at once"], "optB88-vdW": [8.6, 10.7, 12.0], "HSE06-D3(BJ)": [11.8, 12.9], "ωB97M-V": [10.5, 12.2, "at once"]}}}, "fastest_reaction_by_r²SCAN+rVV10_at_400_C": {"equation": "O–H* + SiMe₂(NMe₂)₂ → O–SiMe₂(NMe₂)* + HNMe₂", "sort": "exchange of its NMe₂ with the face's O–H", "lengths_at_its_top_Å": {"O–H, parting": 1.72, "H–N, forming": 1.04, "Si–O, forming": 2.26}, "barrier_eV": {"r²SCAN+rVV10": 0.56, "rev-vdW-DF2": 0.56, "optB88-vdW": 0.52, "HSE06-D3(BJ)": 0.6, "ωB97M-V": 0.48, "spread": "0.12 eV (21%)"}, "top_eV": {"r²SCAN+rVV10": -0.36, "rev-vdW-DF2": -0.31, "optB88-vdW": -0.58, "HSE06-D3(BJ)": -0.35, "ωB97M-V": -0.42, "spread": "0.27 eV (75%)"}, "reaction_energy_with_the_by_product_in_the_gas_eV": {"r²SCAN+rVV10": -1.1, "rev-vdW-DF2": -1.01, "optB88-vdW": -1.2, "HSE06-D3(BJ)": -1.18, "ωB97M-V": -1.14, "spread": "0.19 eV (17%)"}, "desorption_barrier_of_the_by_product_eV": {"r²SCAN+rVV10": 0.42, "rev-vdW-DF2": 0.39, "optB88-vdW": 0.57, "HSE06-D3(BJ)": 0.47, "ωB97M-V": 0.46, "spread": "0.18 eV (43%)"}, "vibrations": "calculated", "log10_prefactor_per_second_at_400_C": 11.0}, "log10_rate_of_the_fastest_reaction_per_site_per_second": {"r²SCAN+rVV10": [-0.2, -0.6, -0.8], "rev-vdW-DF2": [-0.6, -1.0, -1.1], "optB88-vdW": [2.0, 1.1, 0.5], "HSE06-D3(BJ)": [-0.2, -0.6, -0.9], "ωB97M-V": [0.5, -0.1, -0.4], "spread": [2.6, 2.1, 1.6]}}}, "inhibitor_layers": {"Mo(110)": {"form": "a layer of SiC₆H₁₇N₂ from SiMe₂(NMe₂)₂, held by C–Mo and N–Mo bonds (SiMe₂(NMe₂)₂ → SiC₆H₁₇N₂* + ½ H₂)", "doubts": ["Some of these results are doubtful; see the notes after them."], "molecules_in_the_cell": 3, "molecules_per_nm2": 2.0, "height_Å": 5.6, "bonds_to_the_face": {"C–Mo": {"for_each_molecule": 2.3}, "N–Mo": {"for_each_molecule": 1.7, "mean_Å": 2.5}}, "share_of_the_face_hidden_from_above": 0.94, "widest_opening_from_above_Å": 1.3, "widest_opening_with_one_missing_Å": 5.2, "energy_of_adding_the_first_eV": {"r²SCAN+rVV10": -2.08, "rev-vdW-DF2": -1.85, "optB88-vdW": -1.8, "spread": "0.28 eV (13%)"}, "loss_by_heat": {"equation": "C₆H₁₇N₂Si* → CH₂* + C₅H₁₅N₂Si*", "doubts": ["Only the scission of one of each molecule's Si–C bonds was searched. Its other bonds may part far sooner.", "Some of these results are doubtful; see the notes after them."], "top_eV": {"r²SCAN+rVV10": 0.24, "rev-vdW-DF2": 0.2, "optB88-vdW": 0.29, "spread": "0.09 eV (37%)"}, "reaction_energy_eV": {"r²SCAN+rVV10": -0.36, "rev-vdW-DF2": -0.3, "optB88-vdW": -0.18, "spread": "0.18 eV (50%)"}, "vibrations": "calculated and estimated", "log10_rate_of_crossing_its_top_per_molecule_per_second": {"r²SCAN+rVV10": [10.7, 11.2, 11.5], "rev-vdW-DF2": [11.1, 11.5, 11.7], "optB88-vdW": [10.3, 10.9, 11.2], "spread": [0.8, 0.6, 0.5]}, "notes_on_the_results": {"doubts": ["By r²SCAN+rVV10 at 400 °C its product mostly falls back, so its rate of crossing is an upper limit on its decomposing by this path.", "In C₆H₁₇N₂Si* → CH₂* + C₅H₁₅N₂Si* nothing was followed to the gas. Its products lie where the path ended, which may be far above their lowest places. So the molecule may decompose nearly as fast as it crosses that top."]}}, "notes_on_the_results": {"doubts": ["The program warned of the cell with 4 molecules (density in vacuum)."]}}, "SiOCH": {"form": "a layer of SiC₄H₁₂N from SiMe₂(NMe₂)₂, held by Si–O bonds, in place of some of the face's H (SiMe₂(NMe₂)₂ + H* → SiC₄H₁₂N* + C₂H₇N)", "doubts": ["Some of these results are doubtful; see the notes after them."], "molecules_in_the_cell": 1, "molecules_per_nm2": 0.7, "height_Å": 3.2, "bonds_to_the_face": {"Si–O": {"for_each_molecule": 1.0, "mean_Å": 1.64}}, "share_of_the_face_hidden_from_above": 0.26, "widest_opening_from_above_Å": 9.1, "face's_protons_left_in_the_cell": {"O–H": 1}, "energy_of_adding_the_first_eV": {"r²SCAN+rVV10": -1.12, "rev-vdW-DF2": -1.04, "optB88-vdW": -1.25, "HSE06-D3(BJ)": -1.21, "ωB97M-V": -1.17, "spread": "0.21 eV (19%)"}, "loss_by_H₂": {"equation": "C₄H₁₂NSi* + H₂ → C₄H₁₃NSi + H*", "top_eV": {"r²SCAN+rVV10": 2.5, "optB88-vdW": 2.48, "HSE06-D3(BJ)": 2.52, "ωB97M-V": 2.64}, "reaction_energy_with_the_by_product_in_the_gas_eV": {"r²SCAN+rVV10": 1.63, "rev-vdW-DF2": 1.53, "optB88-vdW": 1.8, "HSE06-D3(BJ)": 1.63, "ωB97M-V": 1.66, "spread": "0.27 eV (17%)"}, "vibrations": "calculated", "log10_rate_per_molecule_per_second": {"r²SCAN+rVV10": [-21.5, -16.0, -12.5], "rev-vdW-DF2": [-20.4, -15.1, -11.8], "optB88-vdW": [-21.2, -15.8, -12.3], "HSE06-D3(BJ)": [-21.6, -16.1, -12.6], "ωB97M-V": [-22.8, -17.0, -13.3], "spread": [2.4, 1.9, 1.5]}}, "notes_on_the_results": {"doubts": ["The layer that we call full hides 26% of the face, not counting the face's own groups, and has an opening 9.1 Å wide. One more molecule can be added, and only our criterion on its energy stops the layer there."]}}}, "precursor_on_a_full_layer": {"Mo(110)": {"note": "These take the layer as given, though r²SCAN+rVV10 doesn't show it to stay at 250 or 400 or 550 °C.", "cell": "1.54 nm², with 166 atoms in the slab and its layer, 2×2 k-points and a cutoff of 510 eV", "doubts": ["Some of these results are doubtful; see the notes after them."], "not_searched": ["No further reaction was searched, since in the learned potential the precursor reacts freely with the face itself."], "whole_molecule": {"held_by": "the charge that it has traded with the surface, with no bond or hydrogen bond, going by distances", "shortest_distances_Å": {"its Mo to an inhibitor's H": 2.69}, "height_of_its_Mo_above_the_undisturbed_layer's_highest_heavy_atom_Å": 1.2, "bader_charge_of_the_bound_molecule_e": -1.0, "binding_energy_eV": {"r²SCAN+rVV10": -2.78, "rev-vdW-DF2": -2.24, "optB88-vdW": -2.51, "spread": "0.54 eV (19%)"}, "vibrations": "estimated", "desorption": {"log10_prefactor_per_second_at_400_C": 16.8, "log10_rate_constant_per_second": {"r²SCAN+rVV10": [-8.6, -2.9, 0.7], "rev-vdW-DF2": [-3.3, 1.2, 4.0], "optB88-vdW": [-6.0, -0.8, 2.4], "spread": [5.3, 4.1, 3.3]}}}, "fastest_reaction_by_r²SCAN+rVV10_at_400_C": {"doubts": ["Its top is a structure with a sum of its reacting bonds' lengths held where, in DFT's own scan along that, the force on its spring changed sign.", "Some of these results are doubtful; see the notes after them."], "sort": "scission of its Mo–Cl bond", "lengths_at_its_top_Å": {"Mo–Cl, parting": 3.26}, "reaction_energy_eV": {"r²SCAN+rVV10": -6.41, "rev-vdW-DF2": -5.94, "optB88-vdW": -6.0, "spread": "0.47 eV (7%)"}, "vibrations": "from the clean face and estimated", "notes_on_the_results": {"doubts": ["A constrained structure stands in for its transition state, so its rate is rough.", "The search moved inhibitors by up to 2.6 Å across the face, and the energies include that. No barrier to those moves was calculated, so the layer may block more than this shows.", "Other bonds changed too, or an inhibitor was pushed up, and the energies include that."]}}, "log10_rate_of_the_fastest_reaction_per_site_per_second": {"r²SCAN+rVV10": [4.1, 4.1, 4.0], "rev-vdW-DF2": [4.1, 4.1, 4.0], "optB88-vdW": [4.1, 4.1, 4.0], "spread": [0.0, 0.0, 0.0]}, "other_reactions": [{"equation": "MoCl₅ → its products* (Mo–Cl parted)", "doubts": ["Some of these results are doubtful; see the notes after them."], "r²SCAN+rVV10": {"reaction_energy_eV": -5.72}, "notes_on_the_results": {"doubts": ["No barrier was found.", "That nothing hinders its way from the gas is the learned potential's finding alone.", "The search moved inhibitors by up to 2.5 Å across the face, and the energies include that. No barrier to those moves was calculated, so the layer may block more than this shows."]}}], "notes_on_the_results": {"doubts": ["The bound precursor is partly or wholly an ion, with no bond to the face or the layer. Such ions repel, so this binding holds only for about one to a cell, and doesn't show that they would fill the sites. No hybrid checked that transfer of charge, which semilocal functionals tend to overstate."]}}, "SiOCH": {"cell": "1.45 nm², with 126 atoms in the slab and its layer, 1×1 k-points and a cutoff of 540 eV", "doubts": ["Some of these results are doubtful; see the notes after them."], "whole_molecule": {"held_by": "the charge that it has traded with the surface, with no bond or hydrogen bond, going by distances", "shortest_distances_Å": {"its Cl to an inhibitor's H": 2.6}, "height_of_its_Mo_above_the_undisturbed_layer's_highest_heavy_atom_Å": -0.7, "bader_charge_of_the_bound_molecule_e": -0.43, "binding_energy_eV": {"r²SCAN+rVV10": -0.87, "rev-vdW-DF2": -0.75, "optB88-vdW": -1.03, "HSE06-D3(BJ)": -0.93, "spread": "0.28 eV (32%)"}, "vibrations": "estimated", "desorption": {"log10_prefactor_per_second_at_400_C": 16.5, "log10_rate_constant_per_second": {"r²SCAN+rVV10": [9.5, 11.1], "rev-vdW-DF2": [10.7, 12.0, 12.8], "optB88-vdW": [8.0, 9.9, 11.1], "HSE06-D3(BJ)": [8.9, 10.7, 11.7]}}}, "fastest_reaction_by_r²SCAN+rVV10_at_400_C": {"equation": "O–H* + MoCl₅ → O–MoCl₄* + HCl", "sort": "exchange of its Cl with the face's O–H", "lengths_at_its_top_Å": {"O–H, parting": 1.4, "H–Cl, forming": 1.42, "Mo–O, forming": 2.04}, "vibrations": "from the clean face and estimated", "log10_prefactor_per_second_at_400_C": 11.8}, "log10_rate_of_the_fastest_reaction_per_site_per_second": {"rev-vdW-DF2": [-15.4, -12.2, -10.1], "optB88-vdW": [-13.6, -10.8, -8.9], "HSE06-D3(BJ)": [-16.6, -13.2, -10.9]}, "other_reactions": [{"equation": "O–[C₄H₁₂NSi]* + MoCl₅ → O–MoCl₄* + [C₄H₁₂NSi]Cl, where the inhibitor's group is in square brackets"}], "notes_on_the_results": {"doubts": ["The bound precursor is partly or wholly an ion, with no bond to the face or the layer. Such ions repel, so this binding holds only for about one to a cell, and doesn't show that they would fill the sites."]}}}, "precursor_on_a_layer_with_one_molecule_missing": {"Mo(110)": {"note": "These take the layer as given, though r²SCAN+rVV10 doesn't show it to stay at 250 or 400 or 550 °C.", "cell": "1.54 nm², with 140 atoms in the slab and its layer, 2×2 k-points and a cutoff of 510 eV", "doubts": ["Some of these results are doubtful; see the notes after them."], "not_searched": ["No further reaction was searched, since in the learned potential the precursor reacts freely with the face itself."], "whole_molecule": {"held_by": "bonding of its Mo to the face's Mo and bonding of its Cl to the face's Mo", "shortest_distances_Å": {"its Mo to the face's Mo": 2.57}, "height_of_its_Mo_above_the_undisturbed_layer's_highest_heavy_atom_Å": -2.6, "bader_charge_of_the_bound_molecule_e": -2.18, "binding_energy_eV": {"r²SCAN+rVV10": -6.86, "rev-vdW-DF2": -6.37, "optB88-vdW": -6.38, "spread": "0.49 eV (7%)"}, "vibrations": "estimated", "desorption": {"log10_prefactor_per_second_at_400_C": 18.1, "log10_rate_constant_per_second": {"r²SCAN+rVV10": [-46.7, -32.2, -23.1], "rev-vdW-DF2": [-42.0, -28.6, -20.1], "optB88-vdW": [-42.1, -28.6, -20.1], "spread": [4.7, 3.6, 3.0]}}}, "fastest_reaction_by_r²SCAN+rVV10_at_400_C": {"equation": "MoCl₅ → MoCl₄* + Cl*", "doubts": ["Some of these results are doubtful; see the notes after them."], "sort": "scission of its Mo–Cl bond", "reaction_energy_eV": {"r²SCAN+rVV10": -7.25, "rev-vdW-DF2": -6.67, "optB88-vdW": -6.66, "spread": "0.59 eV (8%)"}, "vibrations": "from the clean face and estimated", "notes_on_the_results": {"doubts": ["No barrier was found on the path to its product, so its rate is an upper limit.", "That nothing hinders its way from the gas is the learned potential's finding alone.", "Other bonds changed too, or an inhibitor was pushed up, and the energies include that."]}}, "log10_rate_of_the_fastest_reaction_per_site_per_second": {"r²SCAN+rVV10": [4.1, 4.1, 4.0], "rev-vdW-DF2": [4.1, 4.1, 4.0], "optB88-vdW": [4.1, 4.1, 4.0], "spread": [0.0, 0.0, 0.0]}, "other_reactions": [{"equation": "MoCl₅ → its products* (Mo–Cl parted)", "doubts": ["Some of these results are doubtful; see the notes after them."], "r²SCAN+rVV10": {"reaction_energy_eV": -7.25}, "notes_on_the_results": {"doubts": ["No barrier was found.", "That nothing hinders its way from the gas is the learned potential's finding alone."]}}], "notes_on_the_results": {"doubts": ["The search moved inhibitors by up to 2.3 Å across the face, and the energies include that. No barrier to those moves was calculated, so the layer may block more than this shows."]}}, "SiOCH": "The cell holds one molecule, so this is the clean surface."}, "comparison": {"about": "These are calculated steps on ideal slabs, and no forecast of whether or where a film grows, even where the methods agree. A rule that we built on such steps called 22 of 50 published cases of selective deposition rightly (44%), where always saying “no selectivity” gets 25. What follows comes from the same states as the rates above. The precursor's uptake is how often an empty site gains it for at least a second. Where the bound molecule stays that long, every collision is assumed to count, less any that a calculated saddle before that state turns back. Otherwise it's the collisions times the chance of its likeliest reaction that leaves its central atom there. It has a range where a product can fall back or carry that atom off, or where the whole molecule, if it ignored its neighbours, would fill most sites but leaves within a second, as the further step that uses that state up takes a second or no time. Where r²SCAN+rVV10 has a by-product leave within that second, its calculated exit is the further step, and gives no range. By our own criterion the inhibitor stays where a lone molecule takes the layer's form within 100 s at 100 Pa, and then can't return to the gas within a second. A form that loses an H to a metal, or an acidic one to a bare metallic nitride's N or a metal's adsorbed O (whose hop to the metal is assumed), stays instead unless it's over 0.2 eV uphill in free energy, with that H adsorbed or gone as H₂ at 0.1 Pa, and always where we lack the H's energy. The layer is then taken to be complete, unless heat removes one of its molecules, or takes one over the top of a scission on a metal (other than a β hydrogen's), within a second, which may only thin it, and the precursor then has no rate. Nor has it where a form that wouldn't last crosses such a top, or loses one of two fragments other than H, sooner than it returns to the gas. Otherwise, where no form stays the surface is taken to be clean, though a few molecules may still break there, and where only another form does, whose layer wasn't calculated, the precursor has no rate. A layer is full by our own cut-off on what a further molecule gains, and a missing molecule's site is as it was before the inhibitor came. Further bonds, cross-links and reactions of a molecule's leftover ligands are left out, and only a few sorts of loss were searched. A form that has given off a by-product is assumed not to return, though on a hydroxylated oxide it might, by taking a neighbouring OH's proton.", "the_inhibitor's_fate": {"Mo(110)": {"note": "These leave out a possible way of decomposing, which wasn't searched.", "r²SCAN+rVV10": ["thins or decomposes", "thins or decomposes", "thins or decomposes"], "rev-vdW-DF2": ["thins or decomposes", "thins or decomposes", "thins or decomposes"], "optB88-vdW": ["thins or decomposes", "thins or decomposes", "thins or decomposes"]}, "SiOCH": {"note": "These leave out its decomposition, which has no calculated rate.", "r²SCAN+rVV10": ["stays", "stays", "stays"], "rev-vdW-DF2": ["stays", "stays", "stays"], "optB88-vdW": ["stays", "stays", "stays"], "HSE06-D3(BJ)": ["stays", "stays", "stays"], "ωB97M-V": ["stays", "stays", "stays"]}}, "log10_of_the_precursor's_uptake_on_Mo(110)_over_that_on_SiOCH": {"without the inhibitor": {"r²SCAN+rVV10": [3.3, 3.7, 3.9], "rev-vdW-DF2": [4.2, 4.3, 4.4], "optB88-vdW": [2.3, 2.9, 3.2], "spread": [1.9, 1.4, 1.2]}}, "at_400_C": {"the inhibitor": "By r²SCAN+rVV10, on Mo(110) the inhibitor thins or decomposes, and on SiOCH it stays. On Mo(110) heat breaks up a better-held molecule of the layer in very roughly 10^-11 s (C₆H₁₇N₂Si* → CH₂* + C₅H₁₅N₂Si*, -0.4 eV), though its fragments may rejoin. What that leaves can differ from the calculated gap. On SiOCH one more molecule would still lower the free energy, by about 0.5 eV, so a real layer may be denser, and may block better. On SiOCH the layer that we call full hides only 26% of the face, not counting any groups of the face's own. On SiOCH each of its molecules keeps a reactive group on its Si, whose further reactions are left out. On SiOCH no rate is given for the layer's loss by heat.", "without the inhibitor": "By r²SCAN+rVV10, on Mo(110) the precursor binds by 6.8 eV and stays, and is assumed to be taken up at every collision, which is an upper limit, as any barrier on its way in is left out. On SiOCH the precursor is taken up by reacting (O–H* + MoCl₅ → O–MoCl₄* + HCl), at about 10^0 s⁻¹. Its calculated uptake is at least tenfold faster on Mo(110) by all 3 methods. It's over 1 s⁻¹ on both by r²SCAN+rVV10 and optB88-vdW."}}}